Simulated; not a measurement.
{"formula": "Ta4CoP", "space_group": "I422", "property": "electric field gradients and quadrupole couplings", "method": {"name": "r²SCAN", "program": "dft", "known_error": "In our tests on 74 crystals, 83 quadrupole couplings of various elements lay typically 10% from the measured ones, and within 25% four times in five, though small ones can be far off."}, "notes": ["The gradients are for atoms at rest. Vzz is the tensor's principal value of largest size. A coupling is the size of eQVzz/h, for the isotope's tabulated quadrupole moment Q (Stone, IAEA, INDC(NDS)-0833, 2021).", "Spin–orbit coupling is left out, which can move the gradients at and beside Ta. In our tests it moved some heavy elements' by next to nothing, and Bi's in Bi₂Se₃ by over half."], "caution": "Some of these results are doubtful; see the notes after them.", "structure": {"cell": {"a": 6.112, "c": 4.93}, "sites": [["Ta", "8j", 0.161, 0.661, 0.25], ["Co", "2a", 0, 0, 0], ["P", "2b", 0, 0, 0.5]], "relaxed_in": "r²SCAN", "starting_structure": "a guess, made by putting other elements into another crystal's structure, and relaxing or resizing it with learned potentials"}, "values": {"sites": {"Ta": {"Vzz_1e21_V_per_m2": -20.3, "asymmetry": 0.88, "isotope": "181Ta", "quadrupole_coupling_size_MHz": 1556, "highest_NQR_line_MHz": 306}, "Co": {"Vzz_1e21_V_per_m2": 7.28, "asymmetry": 0.0, "Vzz_axis": "along c (towards a neighbouring P)", "isotope": "59Co", "quadrupole_coupling_size_MHz": 74.0, "highest_NQR_line_MHz": 15.9}, "P": {"Vzz_1e21_V_per_m2": 2.49, "asymmetry": 0.0}}}, "ground_state": {"method": "r²SCAN", "program": "dft", "energy_above_hull_meV_per_atom": 0, "magnetic_order": "none"}, "notes_on_the_results": {"notes": ["By Löwdin's projections, Co's d orbitals hold 7.83 electrons, and dxy + dx²−y² − (dxz + dyz)/2 − dz² is +0.05, with z along the axis of Vzz. These counts move charge from anions to cations, so they compare only between sites with like neighbours, and to about 0.03 electron. A positive imbalance makes Vzz more positive, but uneven p orbitals, which aren't counted, often outweigh it.", "At Ta and P, a coarser mesh of k-points may change the gradient by up to a quarter, or by 0.04 × 10²¹ V/m² where it is small.", "Where the asymmetry is near 1, Vzz's sign and axis say little."]}, "run_times": {"this_property": ["r²SCAN single point with electric field gradients (6 atoms, 17×17×17 k-mesh): 16 s on 16 vCPUs (AMD EPYC).", "r²SCAN single point with electric field gradients (6 atoms, 13×13×13 k-mesh): 27 s on 4 vCPUs (AMD EPYC).", "r²SCAN single point (6 atoms, 10×10×10 k-mesh): 21 s on 4 vCPUs (AMD EPYC).", "Together these used 7.5 vCPU-minutes."]}}